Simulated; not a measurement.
{"formula": "MgNb2O4", "space_group": "Pbcm", "property": "surface energy and band edges", "of": {"face": "(0 1 1)", "termination": "half a plane of Nb, with 2 O at 0.63 Å beneath it as cut"}, "method": {"name": "r²SCAN on a slab, with HSE06 for the band edges that are marked so", "program": "dft", "known_error": "In our tests on ten faces, ionisation energies were on average 0.4 eV off in HSE06 and 0.8 in r²SCAN, and up to 1.1 and 1.7 too low (MgO), and seven faces' affinities 0.3 and 0.4 eV off on average, and up to 0.9 and 1.2; the surface energy is untested."}, "notes": ["The band edges are the crystal's own, and leave out the face's states in the gap.", "The cut leaves half of one plane on each side, and a face that ends in a whole plane can have very different values.", "The slab is bare and stoichiometric. A learned potential (PET-OMat) chose its cut and starting positions, from which r²SCAN relaxed it, with its middle held. A reconstruction may have been missed.", "The remaining notes are on the crystal's structure and ground state.", "The crystal lies 37 meV per atom above another structure of this formula, one from our own calculations in space group Pnnm.", "The gap in r²SCAN is typically 20 to 30% too narrow, by our tests."], "caution": "Some of these results are doubtful; see the notes after them.", "structure": {"cell": {"a": 4.997, "b": 11.007, "c": 5.773}, "sites": [["Mg", "4d", 0.1876, 0.0034, 0.25], ["Nb", "4c", 0.344, 0.25, 0], ["Nb", "4d", 0.1603, 0.7443, 0.25], ["O", "4d", 0.477, 0.866, 0.25], ["O", "4d", 0.4948, 0.1298, 0.25], ["O", "8e", 0.0082, 0.1267, 0.5032]], "relaxed_in": "r²SCAN", "starting_structure": "a guess, made by putting other elements into another crystal's structure, and relaxing or resizing it with learned potentials", "slab": {"atoms": 168, "thickness_A": 15.3, "surface_cell": {"a": 9.99, "b": 12.43, "gamma": 90.0}}}, "values": {"surface_energy_J_per_m2": 2.05, "ionisation_energy_eV": 3.45, "electron_affinity_eV": 1.96, "ionisation_energy_hse06_eV": 3.66, "electron_affinity_hse06_eV": 1.64, "gap_at_face_eV": 0.44, "filled_surface_states_above_valence_top_eV": 0.33, "empty_surface_states_below_conduction_bottom_eV": 0.71, "tensile_surface_stress_averaged_over_directions_N_per_m": 1.8, "outer_atoms_move_out_from_slab_middle_A": {"Nb": {"least": -0.22, "greatest": -0.09}}}, "ground_state": {"method": "r²SCAN", "program": "dft", "energy_above_hull_meV_per_atom": 37, "magnetic_order": "none"}, "notes_on_the_results": {"notes": ["Relaxing forms new Nb–O bonds of 2.26 Å in place of severed ones.", "It moves O atoms by up to 1.4 Å, so the values are of a face that has rearranged, and may no longer end as it was cut.", "The cut breaks 16.1 Nb–O (2.07 to 2.18 Å), 12.9 Nb–Nb (2.87 to 2.90 Å) and 6.4 Mg–O (2.19 to 2.24 Å) bonds per nm², for the two new faces together.", "Another cut of this face gives 2.23 J/m², as the mean of its two sides.", "Another cut of this face gives 2.17 J/m²."]}, "run_times": {"this_property": ["The learned potential PET-OMat, first guess at the structure, which DFT may not use (28 atoms): 8 s on 4 vCPUs (Intel Xeon).", "The learned potential PET-OMat, screening and relaxations of candidate slabs, 4 runs: from 2.0 min (at most 128 atoms, 1 face) to 11 min (at most 128 atoms, 12 faces) on 16 vCPUs (AMD EPYC), summing to 22 min.", "r²SCAN relaxation in a fixed cell, 18 runs (cell with vacuum): from 9 s (28 atoms, 12 k-points, 6 steps) to 3.0 min (84 atoms, 24 k-points, 6 steps) on 16 vCPUs, summing to 21 min.", "r²SCAN single point, 28 runs: from 7 s (28 atoms, 120 k-points) to 3.7 min (140 atoms, 50 k-points, cell with vacuum) on 16 vCPUs, summing to 31 min.", "r²SCAN single point, 2 runs (28 atoms): 13 s (12 k-points, cell with vacuum) and 14 s (50 k-points) on 4 vCPUs (AMD EPYC).", "r²SCAN single point with band energies, 6 runs (cell with vacuum): from 38 s (56 atoms, 30 k-points, bands at 28 k-points) to 8.4 min (140 atoms, 50 k-points, bands at 18 k-points) on 16 vCPUs, summing to 20 min.", "r²SCAN single point with band energies, 2 runs (28 atoms, bands at 1 k-point): 12 s (30 k-points) and 17 s (64 k-points) on 4 vCPUs (AMD EPYC).", "HSE06 single point with band energies (28 atoms, 64 k-points, bands at 2 k-points): 67 s on 16 vCPUs (AMD EPYC).", "HSE06 single point, 7 runs (cell with vacuum): from 30 s (28 atoms, 12 k-points) to 6.8 min (84 atoms, 8 k-points) on 16 vCPUs (AMD EPYC), summing to 26 min.", "Together these used 33 vCPU-hours.", "These runs were for 7 cuts of its faces together."]}}